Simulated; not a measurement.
{"formula": "RbNaUBr6", "space_group": "P-31c", "property": "electric field gradients and quadrupole couplings", "method": {"name": "r²SCAN+U (U = 1 eV on uranium)", "program": "dft", "known_error": "In our tests on 74 crystals, none a known magnet or with a U, 83 quadrupole couplings lay typically 10% from the measured ones, but small ones can be far off, and in four salts with nearly degenerate d orbitals Fe's Mössbauer splittings were mostly 1.6 to 3 times too large."}, "notes": ["The gradients are for atoms at rest. Vzz is the tensor's principal value of largest size. A coupling is the size of eQVzz/h, for the isotope's tabulated quadrupole moment Q (Stone, IAEA, INDC(NDS)-0833, 2021).", "Spin–orbit coupling is left out, which can move the gradients at and beside U. In our tests it moved some heavy elements' by next to nothing, and Bi's in Bi₂Se₃ by over half.", "The gradients are those of the magnetic state, whose order, uneven filling of the orbitals or slight distortion can give a site a gradient or an asymmetry that the structure's symmetry forbids. Where it makes a site's atoms differ, the largest is given. An NQR line leaves out the hyperfine field of that order, which would split it.", "The remaining notes are on the crystal's structure and ground state.", "The ground state's moments on uranium are the spins alone, without the orbital moments that spin–orbit coupling brings. The real moments on uranium, and their order, may be quite different, or they may vanish.", "In our tests on UO₂, CeO₂ and CeF₃, the gap in r²SCAN+U was about 1 to 3 eV too narrow (against the measured gaps in Chen and Kaltsoyannis, J. Phys. Chem. C 126, 11426, 2022; Lukens et al., Chemical Science, 2023; and Itoh et al., Journal of Luminescence, 2009).", "With spin–orbit coupling a gap in r²SCAN+U is usually too narrow, so it needn't be nearer the real one than the gap without.", "r²SCAN+U can choose the wrong magnetic order, or give one to a crystal that really has none."], "caution": "The crystal's structure or ground state is in some doubt; see the notes after the results.", "values": {"sites": {"Rb": {"Vzz_1e21_V_per_m2": -0.77, "asymmetry": 0.0, "isotope": "87Rb", "quadrupole_coupling_size_MHz": 2.49, "highest_NQR_line_MHz": 1.24}, "Na": {"Vzz_1e21_V_per_m2": 0.067, "asymmetry": 0.0, "isotope": "23Na", "quadrupole_coupling_size_MHz": 0.168, "highest_NQR_line_MHz": 0.084}, "U": {"Vzz_1e21_V_per_m2": null}, "Br": {"Vzz_1e21_V_per_m2": 9.4, "asymmetry": 0.43, "Vzz_axis": "towards a neighbouring U", "isotope": "79Br", "quadrupole_coupling_size_MHz": 70.2, "highest_NQR_line_MHz": 36.1}}}, "structure": {"cell": {"a": 7.469, "c": 14.876}, "sites": [["Rb", "2b", 0, 0, 0], ["Na", "2c", "1/3", "2/3", 0.25], ["U", "2d", "2/3", "1/3", 0.25], ["Br", "12i", 0.0175, 0.3767, 0.6399]], "relaxed_in": "r²SCAN+U (U = 1 eV on uranium)", "starting_structure": "a calculated one from the Alexandria database"}, "ground_state": {"method": "r²SCAN+U", "program": "dft", "energy_above_hull_meV_per_atom": 11, "magnetic_order": "ferromagnetic", "kind_of_order_is_decided_in_this_method": false}, "notes_on_the_results": {"notes": ["In 10²¹ V/m², Vzz comes out as +4.8 (asymmetry 0.00) at U. That isn't given as a value, since the f shell may be partly filled, and this calculation can't be relied on for which of its orbitals are filled.", "By Löwdin's projections, Br's p orbital along the axis of Vzz holds 1.73 electrons, and the two across it 1.86 each on average. These counts move charge from anions to cations, so they compare only between sites with like neighbours, and to about 0.03 electron. In our tests an imbalance of under 0.2 electron followed the gradient poorly.", "The remaining notes are on the crystal's structure and ground state.", "The magnetic order is undecided, since the lowest states are too close to rank with confidence. The spins lie 7.5 Å or more apart and hardly couple, so they would be paramagnetic at all but the lowest temperatures.", "The electrons with a U may settle in several states, and this is the lowest that a search found in this cell."]}, "run_times": {"this_property": ["r²SCAN+U single point with electric field gradients (18 atoms, 75 k-points, spin-polarised): 31 s on 16 vCPUs (Intel Xeon).", "r²SCAN+U single point (18 atoms, 75 k-points, spin-polarised): 34 s on 16 vCPUs (Intel Xeon).", "Together these used 17 vCPU-minutes."]}}